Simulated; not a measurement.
{"formula": "Ta3O6N", "space_group": "Cm", "property": "surface energy and band edges", "of": {"face": "(1 1 0)", "terminations": ["O, with O at 0.11 Å, TaO at 0.42 Å, O at 0.58 Å and TaON at 0.81 Å beneath it as cut", "O, with O at 0.37 Å, O at 0.47 Å, TaO at 0.79 Å, O at 0.95 Å and O at 1.10 Å beneath it as cut"]}, "method": {"name": "r²SCAN on a slab", "program": "dft"}, "notes": ["The cut breaks 6.4 Ta–O (1.93 to 2.00 Å) and 1.8 Ta–N (2.03 to 2.05 Å) bonds per nm², for the two new faces together.", "The slab's two sides differ, so its energy and stress are their means, and any pair of numbers is in the order of the terminations.", "The slab is bare and stoichiometric. A learned potential (PET-OMat) chose its cut.", "The values leave out spin–orbit coupling.", "The remaining notes are on the crystal's structure and ground state.", "The gap in r²SCAN is typically 20 to 30% too narrow, by our tests."], "caution": "Some of these results are doubtful; see the notes after them.", "values": {"mean_surface_energy_J_per_m2": null, "ionisation_energy_eV": null, "electron_affinity_eV": null}, "structure": {"cell": {"a": 20.724, "b": 3.855, "c": 11.924, "beta": 120}, "sites": [["Ta", "2a", 0, 0, 0], ["Ta", "2a", 0.0238, 0, 0.7457], ["Ta", "2a", 0.1027, 0, 0.3717], ["Ta", "2a", 0.2098, 0, 0.7411], ["Ta", "2a", 0.6284, 0, 0.0036], ["Ta", "2a", 0.7354, 0, 0.3705], ["Ta", "2a", 0.8113, 0, 0.0002], ["Ta", "2a", 0.8391, 0, 0.7391], ["Ta", "2a", 0.9199, 0, 0.373], ["O", "2a", 0.0184, 0, 0.3846], ["O", "2a", 0.0474, 0, 0.1844], ["O", "2a", 0.1269, 0, 0.7587], ["O", "2a", 0.1661, 0, 0.5629], ["O", "2a", 0.2104, 0, 0.37], ["O", "2a", 0.2946, 0, 0.9596], ["O", "2a", 0.3216, 0, 0.7477], ["O", "2a", 0.4187, 0, 0.3721], ["O", "2a", 0.5175, 0, 0.0019], ["O", "2a", 0.5477, 0, 0.7915], ["O", "2a", 0.6287, 0, 0.3742], ["O", "2a", 0.6715, 0, 0.1816], ["O", "2a", 0.7153, 0, 0.9959], ["O", "2a", 0.7904, 0, 0.559], ["O", "2a", 0.8199, 0, 0.3586], ["O", "2a", 0.8718, 0, 0.1776], ["O", "2a", 0.8957, 0, 0.9591], ["O", "2a", 0.9689, 0, 0.5671], ["N", "2a", 0.0923, 0, 0.969], ["N", "2a", 0.7481, 0, 0.7832], ["N", "2a", 0.9438, 0, 0.7915]], "relaxed_in": "r²SCAN", "starting_structure": "a calculated one from the Materials Project", "slab": {"atoms": 150, "thickness_A": 18.8, "surface_cell": {"a": 10.54, "b": 11.39, "gamma": 114.3}}}, "ground_state": {"method": "r²SCAN", "program": "dft", "energy_above_hull_meV_per_atom": 9, "magnetic_order": "none"}, "notes_on_the_results": {"notes": ["As cut, the slab has an electric field inside, from a polar cut or from charge that passes between its sides, and it wasn't relaxed. Another termination of this face needn't have one. Such a field tilts a slab's levels, and makes its energy depend on its thickness. So its figures are unreliable, and none is given as a value."], "on_the_method": {"known_error": "None applies, since it gives no value."}}, "run_times": {"this_property": ["The learned potential PET-OMat, first guess at the structure, which DFT may not use (30 atoms): 15 s on 4 vCPUs (AMD EPYC).", "The learned potential PET-OMat, screening and relaxations of candidate slabs, 8 runs: from 7 s (at most 128 atoms) to 13 min (at most 128 atoms, 12 faces) on 16 vCPUs, summing to 34 min.", "r²SCAN single point, 15 runs: from 35 s (60 atoms, 12 k-points, cell with vacuum) to 14 min (150 atoms, 30 k-points, cell with vacuum) on 16 vCPUs (Intel Xeon), summing to 69 min.", "r²SCAN single point (30 atoms, 36 k-points): 64 s on 4 vCPUs (Intel Xeon).", "r²SCAN single point (240 atoms, 30 k-points, cell with vacuum): 28 min on 32 vCPUs (Intel Xeon).", "r²SCAN single point, 3 runs (30 atoms): from 28 s (36 k-points) to 99 s (28 k-points) on 4 vCPUs, summing to 2.8 min.", "r²SCAN single point, 2 runs: 2.0 min (180 atoms, 4 k-points, cell with vacuum) and 2.4 min (30 atoms, 525 k-points) on 16 vCPUs.", "r²SCAN relaxation in a fixed cell (180 atoms, 2 k-points, cell with vacuum, 7 steps): 2.0 min on 16 vCPUs (AMD EPYC).", "r²SCAN relaxation in a fixed cell (270 atoms, 2 k-points, cell with vacuum, 9 steps): 3.0 min on 16 vCPUs (Intel Xeon).", "r²SCAN single point with band energies (270 atoms, 4 k-points, bands at 10 k-points, cell with vacuum): 9.0 min on 16 vCPUs (Intel Xeon).", "r²SCAN single point with band energies, 2 runs (30 atoms, 24 k-points, bands at 1 k-point): 33 to 40 s each on 4 vCPUs (Intel Xeon).", "HSE06 single point (30 atoms, 24 k-points): 46 s on 16 vCPUs (AMD EPYC).", "HSE06 single point (180 atoms, 2 k-points, cell with vacuum): 7.4 min on 16 vCPUs (Intel Xeon).", "Together these used 50 vCPU-hours.", "These runs were for 6 cuts of its faces together."]}}